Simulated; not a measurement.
{"formula": "C13H13NOS", "space_group": "Pc", "property": "effective masses", "method": {"name": "r²SCAN+rVV10 without spin–orbit coupling or phonons, as the bare bands' conductivity masses, averaged over each edge's carriers at 300 K", "program": "The DFT code and BoltzTraP2 26.3.1"}, "notes": ["A carrier's mass is the harmonic mean over directions.", "The distance to the next band is the least at one k-point, among the states within 0.1 eV of the edge.", "A density-of-states mass gives the effective density of states at 300 K, and can lie under the conductivity mass where a band isn't parabolic.", "Values are capped at 50 mₑ. A heavier mass is only rough, and the interpolation's noise can make it far too light.", "Coordinates of k are in the reciprocal axes of the conventional cell.", "The remaining notes are on the crystal's structure and ground state.", "In a crystal of molecules, the gap in r²SCAN+rVV10 was typically 35 to 45% narrower than by G₀W₀ in our tests."], "caution": "Some of these results are doubtful; see the notes after them.", "values": {"electron_mass_mₑ": 2.2, "electron_masses_by_direction_mₑ": {"along b": 0.95, "at 2° from c": 3.6, "at 2° from the normal to the bc plane": 38}, "electron_density_of_states_mass_mₑ": 2.8, "effective_density_of_conduction_states_at_300_K_per_cm3": 1.2e+20, "conduction_bottom_at": "Γ", "distance_to_the_next_conduction_band_eV": 0.06, "hole_mass_mₑ": 8.2, "hole_masses_by_direction_mₑ": {"along c": 4.0, "along b": 8.9, "normal to the bc plane": "over 50"}, "hole_density_of_states_mass_mₑ": 7.3, "effective_density_of_valence_states_at_300_K_per_cm3": 5e+20, "valence_top_at": "zone-boundary point k = (0, 0.5, 0)", "distance_to_the_next_valence_band_eV": 0.0}, "structure": {"cell": {"a": 13.674, "b": 5.119, "c": 8.066, "beta": 106.2}, "sites": [["C", "2a", 0, 0.03, 0], ["C", "2a", 0.0038, 0.4126, 0.8306], ["C", "2a", 0.1026, 0.0599, 0.0842], ["C", "2a", 0.1067, 0.4437, 0.9135], ["C", "2a", 0.1568, 0.2673, 0.0407], ["C", "2a", 0.4378, 0.1964, 0.5996], ["C", "2a", 0.4874, 0.4152, 0.559], ["C", "2a", 0.4893, 0.0295, 0.732], ["C", "2a", 0.5879, 0.4641, 0.6502], ["C", "2a", 0.5896, 0.0798, 0.8223], ["C", "2a", 0.6401, 0.2976, 0.7822], ["C", "2a", 0.8384, 0.1685, 0.7846], ["C", "2a", 0.9493, 0.2037, 0.8717], ["H", "2a", 0.1406, 0.0794, 0.6827], ["H", "2a", 0.148, 0.392, 0.3813], ["H", "2a", 0.2828, 0.2513, 0.2481], ["H", "2a", 0.2902, 0.466, 0.0968], ["H", "2a", 0.3149, -0.0173, 0.5471], ["H", "2a", 0.4477, 0.4534, 0.9564], ["H", "2a", 0.4516, 0.1414, 0.2634], ["H", "2a", 0.6264, 0.3655, 0.1197], ["H", "2a", 0.6289, 0.0516, 0.4251], ["H", "2a", 0.8151, 0.035, 0.2886], ["H", "2a", 0.8178, 0.2361, 0.651], ["H", "2a", 0.9588, 0.134, 0.5326], ["H", "2a", 0.9658, 0.4471, 0.2326], ["O", "2a", 0.3392, 0.1523, 0.5085], ["N", "2a", 0.2629, 0.2886, 0.1189], ["S", "2a", 0.767, 0.3671, 0.9015]], "relaxed_in": "r²SCAN+rVV10", "starting_structure": "a measured one from the Crystallography Open Database"}, "ground_state": {"method": "r²SCAN+rVV10", "program": "dft", "energy_above_hull_meV_per_atom": 157, "magnetic_order": "none"}, "notes_on_the_results": {"notes": ["Holes, whose edge lies at the zone-boundary point k = (0, 0.5, 0): 3.97 mₑ along c, 8.90 along b and 480 normal to the bc plane, with a harmonic mean of 8.19. Their density-of-states mass, with all bands and valleys, is 7.31 mₑ. At the edge's own wavevector, the next band lies 0.22 eV lower. Among the states within 0.1 eV of the edge, that vertical distance falls to zero.", "HSE06 puts the valence top at Γ, so the holes' masses may differ from these."], "on_the_method": {"known_error": "We have no test on crystals of molecules or on bands as narrow as its holes', whose masses depend strongly on the functional, and whose real carriers often hop as small polarons."}}, "run_times": {"this_property": ["r²SCAN+rVV10 single point with band energies, 5 runs (58 atoms, 18 k-points): from 25 s (bands at 33 k-points) to 2.9 min (bands at 320 k-points) on 16 vCPUs, summing to 7.0 min.", "BoltzTraP2, band interpolation and Boltzmann transport (58 atoms, 8 bands, 322 irreducible k-points): 4 s on 4 vCPUs (AMD EPYC).", "Together these used 1.9 vCPU-hours."]}}